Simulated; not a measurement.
{"formula": "PtSnTe", "space_group": "Pca2_1", "property": "point defect", "of": {"defect": "Sb on Te's site"}, "method": {"name": "r²SCAN supercell at one k-point, searched from several starting structures in PBEsol, corrected for its size, and set against HSE06's band edges", "program": "VASP 6.6.1, with our DFT code for the band edges and the permittivity, and pydefect 0.10.1 for the correction", "known_error": "Twenty-four acceptors' levels were 0.26 eV from measured ones on average, and mostly too deep; formation energies were 0.5 eV off for Schottky and Frenkel pairs, nearly all in halides, and a like calculation of neutral oxygen vacancies was 0.8 eV off; those tests had no host whose gap r²SCAN closes."}, "notes": ["Charges from +1 to −1 were calculated, in a supercell of 48 atoms whose images lie 11.3 Å apart. There, at one mean-value k-point, away from Γ, VASP relaxed eight defect structures with PBEsol, and then, with r²SCAN, the best at each charge that the defect held. A relaxation stops, often at its first step in the second functional, once it is predicted to gain under 4 meV more in the first or 8 meV in the second, and that gain is counted. One that runs out of steps may have up to 50 meV left. The size correction (after Kumagai and Oba) uses a static permittivity of 29 to 30 by axis, from our DFT code's perturbation theory with r²SCAN. That functional gives this crystal a direct gap of only 0.25 eV, so the permittivity is a rough one, from a coarse k-mesh that avoids the points of high symmetry.", "This method can miss carriers that trap themselves on low-spin Co in its oxides, so it may miss one on Pt here, and a shallow level may in truth be deep."], "caution": "Some of these results are doubtful; see the notes after them.", "structure": {"cell": {"a": 6.542, "b": 6.567, "c": 6.528}, "sites": [["Pt", "4a", 0.0043, 0.2452, 0], ["Sn", "4a", 0.1286, 0.1189, 0.37], ["Te", "4a", 0.1247, 0.6287, 0.1229]], "relaxed_in": "r²SCAN", "starting_structure": "a calculated one from the Materials Cloud three-dimensional crystals database, as copied in the data set Massive Atomic Diversity"}, "values": {"host_band_gap_eV": 0.17, "stable_charges": [0, -1], "transition_levels": [{"charges": "0/-1", "above_valence_band_eV": 0.0, "below_conduction_band_eV": 0.16, "kind": "shallow acceptor"}], "formation_energy_with_fermi_level_at_valence_band_top_eV": {"0": 0.58, "-1": 0.58}, "formation_energy_with_fermi_level_in_mid_gap_eV": 0.5, "growth_for_these_energies": {"favours_the_defect": "most", "chemical_potentials_from_elements_at_0_K_eV": {"Sb": -0.22, "Te": -0.45}, "in_equilibrium_with": ["solid PtSnSb from Alexandria"]}}, "ground_state": {"method": "r²SCAN", "program": "our DFT code", "energy_above_hull_meV_per_atom": 0, "magnetic_order": "none"}, "notes_on_the_results": {"notes": ["Aligned by the mean electrostatic potential, HSE06's valence-band top lies 0.15 eV below r²SCAN's, and its conduction-band bottom 0.05 eV below r²SCAN's, whose gap is 0.06 eV with the supercell's settings. Spin–orbit coupling is left out, and may narrow that gap by up to a few tenths of an eV. Unless it is said below, a deep level stays put while those edges move, so its depth changes by that edge's shift.", "The level (0/−1) is shallow: no deeper state of its hole was found by a search that began in PBEsol, and a hydrogen-like model with a calculated band mass of 0.26 free-electron masses binds it by under 0.01 eV.", "At a charge of −1, it has 3 Pt at 2.72 Å and 1 Sn at 2.82 Å, where Te had 3 Pt at 2.73 to 2.76 Å and 1 Sn at 2.87 Å.", "With so narrow a gap in r²SCAN the bands are far from parabolic, so the band mass is rough, and so is a shallow level's depth. Only the nearest neighbours are listed, so longer bonds may be left out.", "Another form of this crystal is 4 meV per atom lower, so this one may be unstable to a distortion that this supercell can't hold.", "The remaining notes are on the crystal's structure and ground state.", "Without spin–orbit coupling, a narrow gap in r²SCAN of a compound of Sb, Te, Hg or Tl can be too wide as well as too narrow."]}, "run_times": {"this_property": ["Our DFT code, r²SCAN single point (12 atoms, 36 k-points): 12 s on 4 vCPUs (AMD EPYC).", "Our DFT code, HSE06 single point with band energies, 3 runs (12 atoms, 54 k-points): from 5.0 min (bands at 6 k-points) to 7.9 min (bands at 9 k-points) on 16 vCPUs (Intel Xeon), summing to 20 min.", "Our DFT code, HSE06 single point (12 atoms, 54 k-points): 2.0 min on 16 vCPUs (Intel Xeon).", "Our DFT code, r²SCAN single point with band energies (12 atoms, 5×5×5 k-mesh, bands at 4 k-points): 37 s on 4 vCPUs (Intel Xeon).", "Our DFT code, r²SCAN DFPT permittivity and Born charges with their ground state (12 atoms, 36 k-points): 6.2 min on 16 vCPUs (Intel Xeon).", "Our DFT code, r²SCAN DFPT Γ-point phonons with their ground state (12 atoms, 36 k-points): 28 min on 16 vCPUs (Intel Xeon).", "pydefect, finite-size charge corrections, 7 runs: 2 to 4 s each on 4 vCPUs (Intel Xeon), summing to 20 s.", "Its runs, timed or not, include those on the perfect crystal, and any on an element, but not those behind its hull of competing phases."]}}